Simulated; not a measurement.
{"formula": "BaZnAl2", "space_group": "R3m", "property": "relaxed structure and formation energy", "method": {"name": "r²SCAN", "program": "dft", "known_error": "On alloys and other crystals with few anions or none in our tests, it missed measured formation enthalpies by 0.05 eV per atom and volumes by 1.5% on average. Its competing phases and elements may have used any of our builds. Put on one zero, their energies agreed within 0.13 meV per atom in nine of ten, but about one magnetic run in fifty ended in another state."}, "notes": ["A learned potential took the relaxation's first steps, and DFT finished it. No distortion of lower symmetry was looked for, except any that an order of spins or orbitals brings, so the crystal may be unstable against one.", "The hull is built from a list of measured and predicted phases of these elements, in the same method. Most of those were relaxed by a learned potential and then loosely by DFT, which in a few left the potential's cell as it was.", "The states at the Fermi level are averaged over about 0.1 eV.", "A label such as Al1 counts that element's sites, in the structure's order.", "The formation energy is relative to bcc Ba, hcp Zn and fcc Al.", "Our list of phases has no other structure of this formula, so none was compared."], "structure": {"cell": {"a": 4.404, "c": 18.623}, "sites": [["Ba", "3a", 0, 0, 0], ["Zn", "3a", 0, 0, 0.1954], ["Al", "3a", 0, 0, 0.5183], ["Al", "3a", 0, 0, 0.7942]], "relaxed_in": "r²SCAN", "before_relaxation": {"source": "a calculated one from the Alexandria database", "space_group": "R3m", "cell": {"a": 4.454, "c": 18.444}, "sites": [["Ba", "3a", 0, 0, 0], ["Zn", "3a", 0, 0, 0.1992], ["Al", "3a", 0, 0, 0.5142], ["Al", "3a", 0, 0, 0.7939]]}}, "values": {"formation_energy_eV_per_atom": -0.198, "energy_above_hull_meV_per_atom": 91, "cohesive_energy_eV_per_atom": 2.87, "band_gap_eV": 0.0, "states_at_fermi_level_per_eV_per_atom": 0.49, "unenhanced_sommerfeld_coefficient_mJ_per_K2_per_mol_of_atoms": 1.15, "density_g_per_cm3": 4.09, "volume_Å3_per_atom": 26.07, "magnetic_order": "none", "dimensions_of_bonding": 3, "is_polar": true, "nearest_neighbours_Å": {"Zn–Al": 2.55, "Al–Al": 2.76, "Ba–Al": 3.48}, "neighbours": {"Ba": "7 Al (3 at 3.48, 3 at 3.75 and 1 at 3.83 Å), 4 Zn (3 at 3.61 and 1 at 3.64 Å) and 6 Ba at 4.40 Å [3 more Al at 4.28 Å]", "Zn": "6 Al (3 at 2.55 and 3 at 2.84 Å) and 4 Ba (3 at 3.61 and 1 at 3.64 Å)", "Al1": "3 Zn at 2.55 Å, 3 Al at 2.76 Å and 3 Ba at 3.75 Å", "Al2": "3 Al at 2.76 Å, 3 Zn at 2.84 Å and 3 Ba at 3.48 Å"}, "lowest_mixture_of_other_formulas": [{"formula": "BaZnAl3", "space_group": "I4mm", "share_of_atoms": 0.547, "formation_energy_eV_per_atom": -0.29, "structure_is_by_analogy": true}, {"formula": "Ba7Al10", "space_group": "R-3m", "share_of_atoms": 0.266, "formation_energy_eV_per_atom": -0.299, "structure_is_from": "the Materials Project"}, {"formula": "Ba2Zn9Al", "space_group": "C2", "share_of_atoms": 0.188, "formation_energy_eV_per_atom": -0.272, "structure_is_from": "our own calculations"}], "energy_above_that_mixture_meV_per_atom": 91}, "notes_on_the_results": {"notes": ["No lower state came from starting with parallel or opposed spins."]}, "run_times": {"relaxation_and_ground_state": ["The learned potential PET-MAD, first guess at the structure, which DFT may not use (4 atoms): 19 s on 4 vCPUs (AMD EPYC).", "r²SCAN single point, 8 runs: from 6 s (4 atoms, 338 k-points, light settings) to 23 s (8 atoms, 160 k-points, spin-polarised, light settings) on 4 vCPUs (Intel Xeon), summing to 97 s.", "r²SCAN single point (8 atoms, 196 k-points, spin-polarised, light settings): 19 s on 16 vCPUs (Intel Xeon).", "r²SCAN relaxation (4 atoms, 392 k-points, 7 steps): 16 s on 4 vCPUs (Intel Xeon).", "r²SCAN relaxation (4 atoms, 2,646 k-points, 5 steps): 24 s on 16 vCPUs (Intel Xeon).", "r²SCAN single point with band energies (4 atoms, 500 k-points, bands at 213 k-points): 16 s on 4 vCPUs (Intel Xeon).", "Together these used 21 vCPU-minutes."]}}